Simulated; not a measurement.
{"formula": "LiAlSi", "space_group": "F-43m", "property": "surface energy and band edges", "of": {"face": "(1 0 0)", "terminations": ["half a plane of LiAl, with Si at 1.48 Å beneath it as cut", "half a plane of LiAl, with Si at 1.48 Å beneath it as cut"]}, "method": {"name": "r²SCAN on a slab, with HSE06 for the band edges that are marked so", "program": "dft", "known_error": "In our tests on ten faces, ionisation energies were on average 0.4 eV off in HSE06 and 0.8 in r²SCAN, and up to 1.1 and 1.7 too low (MgO), and seven faces' affinities 0.3 and 0.4 eV off on average, and up to 0.9 and 1.2; the surface energy is untested."}, "notes": ["The band edges given are the crystal's own.", "The surface stress is rough: in our test on one face of a metal, it went from 0.8 to 1.9 N/m with the mesh and the thickness.", "The cut leaves half of one plane on each side, and a face that ends in a whole plane can have very different values.", "The slab's two sides end in the same planes, but their atoms may lie differently, so its energy and stress are their means, and any pair of numbers has one for each.", "The slab is bare and stoichiometric. A learned potential (PET-OMat) chose its cut and starting positions, from which r²SCAN relaxed it, with its middle held. A reconstruction may have been missed."], "caution": "Some of these results are doubtful; see the notes after them.", "values": {"mean_surface_energy_J_per_m2": 1.43, "ionisation_energy_eV": [3.64, 2.53], "electron_affinity_eV": [3.32, 2.22], "ionisation_energy_hse06_eV": [3.68, 2.68], "electron_affinity_hse06_eV": [3.2, 2.2], "work_function_eV": [3.59, 2.48], "mean_tensile_surface_stress_averaged_over_directions_N_per_m": 0.8, "outer_atoms_move_out_from_slab_middle_A": [{"Li": -0.81, "Al": -0.63}, {"Li": 0.44, "Al": -1.43}]}, "structure": {"cell": {"a": 5.918}, "sites": [["Li", "4a", 0, 0, 0], ["Al", "4b", 0.5, 0.5, 0.5], ["Si", "4c", 0.25, 0.25, 0.25]], "relaxed_in": "r²SCAN", "starting_structure": "a measured one from the Crystallography Open Database", "slab": {"atoms": 42, "thickness_A": 20.7, "surface_cell": {"a": 4.18, "b": 8.37, "gamma": 90.0}}}, "ground_state": {"method": "r²SCAN", "program": "dft", "energy_above_hull_meV_per_atom": 0, "magnetic_order": "none"}, "notes_on_the_results": {"notes": ["Relaxing forms new Li–Al bonds of 2.64 Å in place of severed ones.", "It moves Al atoms by up to 2.5 Å, so the values are of a face that has rearranged, and may no longer end as it was cut.", "The slab has no gap, because its faces have states of their own or charge passes between them. Moments or a larger reconstruction could open a gap and lower the energy.", "HSE06 was run on a mesh that is coarse for a slab with no gap, so its band edges are less sure.", "The cut breaks 11.4 Al–Si (2.56 Å) and 11.4 Li–Si (2.56 Å) bonds per nm², besides 22.8 Li–Al (2.96 Å) contacts, for the two new faces together.", "Another cut of this face gives 1.36 J/m², as the mean of its two sides.", "Another cut of this face gives 1.49 J/m².", "The remaining notes are on the crystal's structure and ground state.", "In r²SCAN, a gap as narrow as this crystal's is often half the real one, or less."]}, "run_times": {"this_property": ["The learned potential PET-OMat, first guess at the structure, which DFT may not use (3 atoms): 11 s on 4 vCPUs (AMD EPYC).", "The learned potential PET-OMat, screening and relaxations of candidate slabs, 5 runs (at most 128 atoms): from 41 s to 96 s (both of those: 1 face) on 16 vCPUs, summing to 5.6 min.", "r²SCAN single point, 11 runs: from 6 s (3 atoms, 490 k-points) to 60 s (6 atoms, 2,002 k-points) on 4 vCPUs (AMD EPYC), summing to 3.7 min.", "r²SCAN single point, 30 runs: from 10 s (54 atoms, 6 k-points, cell with vacuum) to 2.3 min (72 atoms, 56 k-points, cell with vacuum) on 16 vCPUs (AMD EPYC), summing to 21 min.", "r²SCAN single point, 4 runs: from 9 s (3 atoms, 3,211 k-points) to 33 s (3 atoms, 3,744 k-points) on 4 vCPUs, summing to 1.7 min.", "r²SCAN relaxation in a fixed cell, 18 runs (cell with vacuum): from 10 s (21 atoms, 24 k-points, 5 steps) to 2.0 min (72 atoms, 25 k-points, 6 steps) on 16 vCPUs (AMD EPYC), summing to 12 min.", "r²SCAN single point with band energies, 5 runs (cell with vacuum): from 24 s (42 atoms, 25 k-points, bands at 28 k-points) to 65 s (42 atoms, 91 k-points, bands at 26 k-points) on 16 vCPUs (AMD EPYC), summing to 3.9 min.", "r²SCAN single point with band energies (3 atoms, 7×7×7 k-mesh, bands at 1 k-point): 3 s on 4 vCPUs (AMD EPYC).", "HSE06 single point with band energies (3 atoms, 7×7×7 k-mesh, bands at 2 k-points): 4 s on 16 vCPUs (AMD EPYC).", "HSE06 single point, 7 runs (cell with vacuum): from 21 s (21 atoms, 20 k-points) to 1.7 min (54 atoms, 9 k-points) on 16 vCPUs (AMD EPYC), summing to 6.2 min.", "Together these used 13 vCPU-hours.", "These runs were for 9 cuts of its faces together."]}}